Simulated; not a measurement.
{"formula": "Hf3ZrSe8", "space_group": "R-3m", "property": "effective masses", "method": {"name": "r²SCAN+rVV10 without spin–orbit coupling or phonons, as the bare bands' conductivity masses, averaged over each edge's carriers at 300 K", "program": "The DFT code and BoltzTraP2 26.3.1", "known_error": "In our tests against HSE06 with spin–orbit coupling, r²SCAN's mean masses were 8% off for the electrons of 12 semiconductors and 13% off for the holes of nine, which were mostly too light."}, "notes": ["A carrier's mass is the harmonic mean over directions.", "The distance to the next band is the least at one k-point, among the states within 0.1 eV of the edge.", "The remaining notes are on the crystal's structure and ground state.", "With spin–orbit coupling a gap in r²SCAN+rVV10 is usually too narrow, so it needn't be nearer the real one than the gap without."], "caution": "The crystal's structure or ground state is in some doubt; see the notes after the results.", "values": {"electron_mass_mₑ": 0.49, "electron_masses_by_direction_mₑ": {"in the ab plane": 0.4, "along c": 0.92}, "electron_density_of_states_mass_mₑ": 1.1, "effective_density_of_conduction_states_at_300_K_per_cm3": 2.9e+19, "conduction_bottom_at": "Γ", "distance_to_the_next_conduction_band_eV": 0.0, "hole_mass_mₑ": 0.37, "hole_masses_by_direction_mₑ": {"in the ab plane": 0.26, "along c": 2.4}, "hole_density_of_states_mass_mₑ": 0.92, "effective_density_of_valence_states_at_300_K_per_cm3": 2.2e+19, "valence_top_at": "Γ", "distance_to_the_next_valence_band_eV": 0.0}, "structure": {"cell": {"a": 7.526, "c": 19.068}, "sites": [["Hf", "9d", 0.5, 0, 0.5], ["Zr", "3b", 0, 0, 0.5], ["Se", "6c", 0, 0, 0.2483], ["Se", "18h", 0.1654, 0.8346, 0.0848]], "relaxed_in": "r²SCAN+rVV10", "starting_structure": "a calculated one from the Alexandria database"}, "ground_state": {"method": "r²SCAN+rVV10", "program": "dft", "energy_above_hull_meV_per_atom": 9, "magnetic_order": "none"}, "notes_on_the_results": {"notes": ["Two bands meet at the conduction bottom.", "Two bands meet at the valence top.", "The remaining notes are on the crystal's structure and ground state.", "The crystal's relaxation began in space group C2/m with 12 atoms in the primitive cell, and ended within 0.03 Å of the higher symmetry of space group R-3m.", "At its size, the gap in r²SCAN+rVV10 is typically 20 to 40% too narrow, by our tests, and can be under half the real one."]}, "run_times": {"this_property": ["r²SCAN+rVV10 single point with band energies, 6 runs (12 atoms, 4×4×4 k-mesh): from 12 s (bands at 56 k-points) to 43 s (bands at 320 k-points) on 16 vCPUs (AMD EPYC), summing to 2.7 min.", "BoltzTraP2, band interpolation and Boltzmann transport (12 atoms, 6 bands, 739 irreducible k-points): 25 s on 4 vCPUs (Intel Xeon).", "Together these used 45 vCPU-minutes."]}}